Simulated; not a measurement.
{"formula": "TlAlGeS3", "space_group": "P2_1/m", "property": "point defect", "of": {"defect": "As on Ge's site"}, "method": {"name": "DD-RSH-CAM supercell at one k-point, with the atoms held where r²SCAN left them after a search in PBEsol, and corrected for its size", "program": "VASP 6.6.1, with our DFT code for the band gap and the permittivities, our DFT code for the step to the valence-band top, and pydefect 0.10.1 for the correction", "known_error": "Seventeen donors' levels were 0.19 eV from measured ones on average, but the six deeper than 0.1 eV were 0.4 off and the worst 1.7. Any check of this hybrid's levels against measurement, here or in the notes, used r²SCAN's step from the supercell's highest filled level to the valence-band top. None was repeated with the hybrid's own step, which is used here. That step is calculated in our DFT code, and is taken to be the same in VASP."}, "notes": ["Charges from +1 to −1 were calculated, in a supercell of 48 atoms whose images lie 10.5 Å apart. There, at one mean-value k-point, away from Γ, VASP relaxed twelve defect structures with PBEsol, and then, with r²SCAN, the best at each charge that the defect held. A relaxation stops, often at its first step in the second functional, once it is predicted to gain under 4 meV more in the first or 8 meV in the second, and that gain is counted. One that runs out of steps may have up to 50 meV left. The size correction (after Kumagai and Oba) uses a static permittivity of 14 to 29 by axis.", "Only the nearest neighbours are listed, so longer bonds may be left out.", "The remaining notes are on the crystal's structure and ground state.", "With spin–orbit coupling a gap in r²SCAN is usually too narrow, so it needn't be nearer the real one than the gap without."], "caution": "The crystal's structure or ground state is in some doubt; see the notes after the results.", "structure": {"cell": {"a": 8.073, "b": 3.593, "c": 10.081, "beta": 110.19}, "sites": [["Tl", "2e", 0.2228, 0.25, 0.2556], ["Al", "2e", 0.6257, 0.25, 0.1481], ["Ge", "2e", 0.1456, 0.25, 0.5592], ["S", "2e", 0.152, 0.25, 0.7917], ["S", "2e", 0.5937, 0.25, 0.9055], ["S", "2e", 0.6422, 0.25, 0.3962]], "relaxed_in": "r²SCAN", "starting_structure": "a calculated one from the Open Quantum Materials Database"}, "values": {"host_band_gap_eV": 1.21, "stable_charges": [1, -1], "transition_levels": [{"charges": "+1/-1", "above_valence_band_eV": 0.75, "below_conduction_band_eV": 0.46}]}, "ground_state": {"method": "r²SCAN", "program": "our DFT code", "energy_above_hull_meV_per_atom": 59, "magnetic_order": "none"}, "notes_on_the_results": {"notes": ["VASP then ran DD-RSH-CAM on three of the defect's structures and on the perfect cell, with the atoms held. Those are the states that were stable in r²SCAN or might become so, and the hybrid hasn't tested any other charge. The valence-band top is the perfect cell's highest level, moved by DD-RSH-CAM's own step from its k-point to the true top, and the gap of 1.2 eV is DD-RSH-CAM's by our DFT code. These values leave out spin–orbit coupling, which narrows the ground state's gap by 0.20 eV. The step from the perfect cell's highest filled level to the valence-band top is 0.23 eV, by two DD-RSH-CAM runs in our DFT code on r²SCAN's structures: the perfect supercell at its one k-point, and the crystal's own cell on a k-mesh. Having only one k-point shifts that level, usually downwards through the exact exchange, and counting the step from it cancels that error. DD-RSH-CAM's share of exact exchange falls from 100% at short range to 12% at long range, which is the inverse of the crystal's electronic permittivity, and is half way between at 0.4 Å.", "As the Fermi level rises through the gap, the defect's charge goes from +1 to −1. (+1/−1) lies 0.75 eV above the valence-band top and 0.46 eV below the conduction-band bottom. It takes more than one electron at once (negative U), and there the charge 0 lies 0.28 eV higher.", "Counting from the valence-band top, the study from r²SCAN's energies, in HSE06's gap of 1.1 eV, has (+1/−1) at 0.54 eV. That puts (+1/−1) 0.57 eV below HSE06's conduction-band bottom.", "At a charge of +1, it has 3 S at 2.25 to 2.35 Å, where Ge had 3 S at 2.33 to 2.42 Å. At a charge of −1, it has 2 S at 2.32 Å, where Ge had 3 S at 2.33 to 2.42 Å (of which 1 S is now 3.66 Å away), and lies 1.0 Å off the site, and one Tl atom has moved 1.4 Å away from the defect's site.", "The remaining notes are on the crystal's structure and ground state.", "Without spin–orbit coupling, a narrow gap in r²SCAN of a compound of Sb, Te, Hg or Tl can be too wide as well as too narrow."]}, "run_times": {"this_property": ["Our DFT code, r²SCAN DFPT permittivity and Born charges with their ground state (12 atoms, 72 k-points, further k-points of its own for the field's response): 67 s on 16 vCPUs (Intel Xeon).", "Our DFT code, RPA@r²SCAN dielectric matrix at one q-point with its ground state (12 atoms, 3 k-points, 1,145 empty bands, 150 eV screening cutoff): 29 s on 16 vCPUs (Intel Xeon).", "Our DFT code, DD-RSH-CAM single point (12 atoms, 70 k-points): 3.5 min on 16 vCPUs (Intel Xeon).", "Our DFT code, DD-RSH-CAM's screened stand-in single point with band energies (12 atoms, 70 k-points, bands at 5 k-points): 4.3 min on 16 vCPUs (Intel Xeon).", "Our DFT code, r²SCAN single point, 2 runs (12 atoms): 10 s (40 k-points) and 19 s (144 k-points) on 4 vCPUs (Intel Xeon).", "Our DFT code, HSE06 single point with band energies (12 atoms, 70 k-points, bands at 5 k-points): 5.9 min on 16 vCPUs (Intel Xeon).", "Our DFT code, r²SCAN single point with band energies (12 atoms, 70 k-points, bands at 4 k-points): 11 s on 4 vCPUs (Intel Xeon).", "Our DFT code, r²SCAN DFPT Γ-point phonons, permittivity and Born charges with their ground state (12 atoms, 72 k-points, further k-points of its own for the field's response): 58 s on 16 vCPUs (AMD EPYC).", "Our DFT code, r²SCAN DFPT Γ-point phonons with their ground state (12 atoms, 336 k-points): 74 s on 16 vCPUs (Intel Xeon).", "pydefect, finite-size charge corrections, 13 runs: 2 to 3 s each on 4 vCPUs, summing to 28 s.", "Our DFT code, DD-RSH-CAM single point of the perfect supercell for the step to the valence-band top (48 atoms, 1 k-point): 9 s on 16 vCPUs (Intel Xeon).", "Our DFT code, DD-RSH-CAM single point with band edges for the step to the valence-band top (12 atoms, 84 k-points): 19 s on 16 vCPUs (Intel Xeon).", "Its runs, timed or not, include those on the perfect crystal, and the semilocal search for the defect's structures."]}}